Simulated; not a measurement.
{"formula": "Zr2Pd", "space_group": "I4/mcm", "property": "Bader charges", "method": {"name": "r²SCAN, with Bader's analysis of the density", "program": "our DFT code", "known_error": "In our tests on over 100 crystals, our DFT code's and VASP's mean charges of an element differed by 0.01 e in the median, and by about 0.3 e at most, in perchlorates, where our DFT code's match a calculation with all the electrons."}, "notes": ["A Bader charge is not an oxidation state: in a salt it's usually smaller, and in an alloy it also counts how the atoms share the space.", "Our own script averages the atoms' charges, and gives any maximum of the density on a bond between two like atoms of a non-metal or metalloid to those atoms.", "Electrons between the atoms, as in an electride, count as an atom's unless the density has a maximum there."], "values": {"mean_charges_e": {"Zr": 0.82, "Pd": -1.63}, "mean_basin_volumes_Å3": {"Zr": 19.1, "Pd": 22.4}}, "structure": {"cell": {"a": 6.686, "c": 5.411}, "sites": [["Zr", "8h", 0.1581, 0.6581, 0], ["Pd", "4a", 0, 0, 0.25]], "relaxed_in": "r²SCAN", "starting_structure": "a guess, made by putting other elements into another crystal's structure, and relaxing or resizing it with learned potentials"}, "ground_state": {"method": "r²SCAN", "program": "our DFT code", "energy_above_hull_meV_per_atom": 15, "magnetic_order": "none"}, "notes_on_the_results": {"notes": ["The remaining notes are on the crystal's structure and ground state.", "The crystal lies 15 meV per atom above another structure of this formula, a measured one (COD 1522408) in space group I4/mmm."]}, "run_times": {"this_property": ["Our DFT code, r²SCAN single point with Bader charges (6 atoms, 9×9×9 k-mesh): 16 s on 4 vCPUs (AMD EPYC)."]}}